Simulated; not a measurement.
{"formula": "NiRu2Rh2", "space_group": "C2/c", "property": "Mössbauer parameters", "of": {"nucleus": "99Ru"}, "method": {"name": "r²SCAN", "program": "dft", "known_error": "In our tests its isomer shifts missed 11 measured ones by 0.06 mm/s on average, of a range of 1.9."}, "notes": ["The parameters are for atoms at rest. Velocities are for the γ ray of 89.4 keV. The coupling is eQVzz, for the excited level's tabulated quadrupole moment Q of +231 mb (Stone, IAEA, INDC(NDS)-0833, 2021).", "The hyperfine field rests on the calculated magnetic order, leaves out its orbital and dipolar parts, which can be as large, and isn't given as a value. In our tests on two oxides, with parallel spins, it was 0.9 and 2.9 times the measured one.", "The isomer shift is against Ru metal, from the density at the nucleus by a straight line that is fitted to the measured shifts of 11 sites. Four of those are complex ions, which we calculated in salts of our own choice. We haven't compared this nucleus's calculated couplings with measured ones.", "The gradients are those of the magnetic state, whose order, uneven filling of the orbitals or slight distortion can give a site a gradient or an asymmetry that the structure's symmetry forbids.", "The remaining notes are on the crystal's structure and ground state.", "r²SCAN can give a metal moments that are too large, or that the real one lacks, and can choose the wrong order."], "values": {"sites": {"Ru": {"isomer_shift_mm_per_s": -0.03, "quadrupole_coupling_mm_per_s": -0.15, "Vzz_1e21_V_per_m2": -1.89, "asymmetry": 0.63, "Vzz_axis": "at 79° to its shortest bond (to Rh)", "contact_hyperfine_field_T": null}}}, "structure": {"cell": {"a": 8.976, "b": 4.606, "c": 6.776, "beta": 111.13}, "sites": [["Ni", "4e", 0, 0.1698, 0.25], ["Ru", "8f", 0.1005, 0.3335, 0.9475], ["Rh", "8f", 0.1952, 0.1634, 0.6448]], "relaxed_in": "r²SCAN", "starting_structure": "a calculated one from the Alexandria database"}, "ground_state": {"method": "r²SCAN", "program": "dft", "energy_above_hull_meV_per_atom": 72, "magnetic_order": "ferromagnetic"}, "notes_on_the_results": {"notes": ["At Ru the calculation gives a contact hyperfine field of −5.5 T, counted as positive along the crystal's net spin moment.", "By Löwdin's projections, Ru's d orbitals hold 7.22 electrons, and dxy + dx²−y² − (dxz + dyz)/2 − dz² is 0.00, with z along the axis of Vzz. These counts move charge from anions to cations, so they compare only between sites with like neighbours, and to about 0.03 electron. A positive imbalance makes Vzz more positive, but uneven p orbitals, which aren't counted, often outweigh it."]}, "run_times": {"this_property": ["r²SCAN single point with electric field gradients, 2 runs (10 atoms, spin-polarised): 3.1 min (1,568 k-points) and 6.1 min (3,200 k-points) on 16 vCPUs (Intel Xeon).", "r²SCAN single point (10 atoms, 720 k-points, spin-polarised): 97 s on 16 vCPUs (Intel Xeon).", "Together these used 2.9 vCPU-hours."]}}